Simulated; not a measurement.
{"formula": "HfCo2", "space_group": "Fd-3m", "property": "surface energy and work function", "of": {"face": "(1 1 0)", "termination": "half a plane of Co, with HfCo at 1.22 Å beneath it as cut"}, "method": {"name": "r²SCAN on a slab", "program": "dft", "known_error": "In our r²SCAN tests on four faces of Fe and Ni, work functions were 0.25 to 1.0 eV too low, and Fe's mean surface energy matched measurement; other magnets' are untested."}, "notes": ["The slab was started in the crystal's magnetic order, and no other was tried at the face.", "The surface stress is rough: in our test on one face of a metal, it went from 0.8 to 1.9 N/m with the mesh and the thickness.", "The moments are sizes, for each element's outermost atoms, however deep those lie. Each is within a sphere whose radius is about 0.4 of its atom's shortest bond, so a change in that bond at the face changes the value by that alone.", "The cut leaves half of one plane on each side, and a face that ends in a whole plane can have very different values.", "The cut breaks 41.7 Hf–Co (2.86 Å), 17.9 Co–Co (2.44 Å) and 6.0 Hf–Hf (2.98 Å) bonds per nm², for the two new faces together.", "The slab is bare and stoichiometric. A learned potential (PET-OMat) chose its cut and starting positions, from which r²SCAN relaxed it. A reconstruction may have been missed, and no other thickness was tried.", "The values leave out spin–orbit coupling.", "The remaining notes are on the crystal's structure and ground state.", "r²SCAN puts the magnetic metals Cr, Fe and Co too low in energy beside many of their compounds, so one that has been made can seem unstable, most of all where that element is among its competing phases.", "r²SCAN can give a metal moments that are too large, or that the real one lacks, and can choose the wrong order."], "caution": "The crystal's structure or ground state is in some doubt; see the notes after the results.", "values": {"surface_energy_J_per_m2": 2.63, "work_function_eV": 4.15, "tensile_surface_stress_averaged_over_directions_N_per_m": 1.6, "outer_atoms_move_out_from_slab_middle_A": {"Co": -0.18}, "moment_within_spheres_of_topmost_atoms_μB": {"Co": 1.72}, "their_moment_within_spheres_in_the_crystal_μB": {"Co": 1.34}}, "structure": {"origin_choice": 2, "cell": {"a": 6.89}, "sites": [["Hf", "8a", 0.125, 0.125, 0.125], ["Co", "16d", 0.5, 0.5, 0.5]], "relaxed_in": "r²SCAN", "starting_structure": "a measured one from the Crystallography Open Database", "slab": {"atoms": 30, "thickness_A": 12.2, "surface_cell": {"a": 4.87, "b": 6.89, "gamma": 90.0}}}, "ground_state": {"method": "r²SCAN", "program": "dft", "energy_above_hull_meV_per_atom": 22, "magnetic_order": "ferromagnetic"}, "notes_on_the_results": {"notes": ["Another cut of this face gives 2.63 J/m², as the mean of its two sides.", "The remaining notes are on the crystal's structure and ground state.", "Learned potentials relaxed some other structures of this formula and put them higher, and DFT didn't calculate them, so one may still be lower."]}, "run_times": {"this_property": ["The learned potential PET-OMat, first guess at the structure, which DFT may not use (6 atoms): 12 s on 4 vCPUs (AMD EPYC).", "The learned potential PET-OMat, screening and relaxations of candidate slabs, 4 runs (at most 96 atoms): from 35 s (1 face) to 2.2 min (7 faces) on 16 vCPUs, summing to 4.1 min.", "r²SCAN relaxation in a fixed cell, 7 runs (spin-polarised, cell with vacuum): from 67 s (18 atoms, 64 k-points, 5 steps) to 22 min (60 atoms, 24 k-points, 9 steps) on 16 vCPUs (AMD EPYC), summing to 61 min.", "r²SCAN single point, 9 runs (spin-polarised): from 76 s (12 atoms, 1,216 k-points) to 7.0 min (36 atoms, 84 k-points, cell with vacuum) on 16 vCPUs (AMD EPYC), summing to 32 min.", "r²SCAN single point, 3 runs (6 atoms, spin-polarised): from 2.0 min (2,448 k-points) to 5.8 min (2,592 k-points) on 4 vCPUs (AMD EPYC), summing to 10 min.", "r²SCAN single point (60 atoms, 48 k-points, spin-polarised, cell with vacuum): 8.1 min on 32 vCPUs (AMD EPYC).", "Together these used 31 vCPU-hours.", "These runs were for 7 cuts of its faces together."]}}